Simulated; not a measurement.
{"formula": "RbCO2N5", "space_group": "Cc", "property": "phonon spectrum", "method": {"name": "harmonic phonons by finite displacements in r²SCAN", "program": "The DFT code for the forces and phonopy 4.13 for the interpolation, with our own scripts for the force constants and sums", "known_error": "In our tests of r²SCAN on insulators without moments, the highest optical frequency at Γ, without any longitudinal shift, was typically 1.3% from the measured one (91 crystals) and the entropy at 298 K 1.2% (62), with nine in ten within about 6 and 4%, but one soft polar mode was 30% too low."}, "notes": ["The force constants are from frozen waves at 6 distinct wavevectors, on a superlattice that is at least 10 Å across.", "The LO–TO splitting is from Born charges and ε∞ found by perturbation theory with r²SCAN.", "The optical frequencies at Γ are without the shift of the longitudinal modes.", "The sums over the modes are given whether or not the crystal survives to each temperature, and leave out anharmonicity and thermal expansion.", "An instability between the calculated wavevectors could be missed, as could a weak one to a uniform strain.", "The Debye temperature is that of a Debye spectrum with the same mean frequency, and can lie far from the usual one, which rests on the sound waves.", "Wavevectors q are in the reciprocal axes of the conventional cell.", "The remaining notes are on the crystal's structure and ground state.", "The gap in r²SCAN is typically 20 to 30% too narrow, by our tests."], "caution": "Some of these results are doubtful; see the notes after them.", "structure": {"cell": {"a": 12.038, "b": 5.159, "c": 8.805, "beta": 93.95}, "sites": [["Rb", "4a", 0, 0.0562, 0], ["C", "4a", 0.2489, 0.263, 0.7807], ["O", "4a", 0.2253, 0.0967, 0.4252], ["O", "4a", 0.3926, 0.0491, 0.9061], ["N", "4a", 0.1396, 0.4981, 0.1514], ["N", "4a", 0.1413, 0.2935, 0.7396], ["N", "4a", 0.2429, 0.4096, 0.1416], ["N", "4a", 0.2911, 0.0585, 0.8769], ["N", "4a", 0.314, 0.4417, 0.7235]], "relaxed_in": "r²SCAN", "starting_structure": "a measured one from the Crystallography Open Database"}, "values": {"has_imaginary_modes": null, "highest_frequency_cm-1": 1569, "optical_frequencies_at_gamma_cm-1": [36, 49, 68, 68, 76, 77, 86, 87, 94, 97, 106, 111, 118, 131, 135, 147, 160, 240, 249, 270, 273, 468, 469, 554, 554, 682, 686, 750, 750, 786, 787, 854, 858, 1007, 1008, 1055, 1055, 1069, 1069, 1202, 1205, 1206, 1206, 1347, 1350, 1418, 1423, 1448, 1449, 1546, 1551], "highest_longitudinal_frequency_at_gamma_cm-1": 1569, "frequencies_at_zone_boundary_cm-1": {"q = (1, 0, 0)": [9, 33, 46, 50, 53, 59, 60, 71, 72, 84, 85, 95, 104, 105, 113, 118, 135, 136, 150, 166, 239, 249, 272, 274, 468, 468, 554, 555, 682, 685, 750, 750, 786, 787, 855, 857, 1007, 1008, 1055, 1055, 1069, 1069, 1203, 1205, 1206, 1207, 1348, 1348, 1420, 1420, 1450, 1455, 1553, 1567], "q = (1, 0, 1/2)": [28, 28, 47, 47, 59, 59, 69, 69, 78, 78, 86, 86, 101, 101, 114, 114, 136, 136, 159, 159, 245, 245, 273, 273, 468, 468, 555, 555, 684, 684, 750, 750, 787, 787, 856, 856, 1008, 1008, 1055, 1055, 1069, 1069, 1204, 1204, 1206, 1206, 1348, 1348, 1421, 1421, 1452, 1452, 1559, 1559], "q = (0, 0, 1/2)": [32, 32, 38, 38, 51, 51, 65, 65, 84, 84, 97, 97, 104, 104, 114, 114, 132, 132, 155, 155, 246, 246, 271, 271, 469, 469, 554, 554, 685, 685, 750, 750, 787, 787, 857, 857, 1009, 1009, 1055, 1055, 1069, 1069, 1205, 1205, 1206, 1206, 1350, 1350, 1425, 1425, 1449, 1449, 1549, 1549], "q = (1/2, 1/2, 1/2)": [32, 40, 48, 53, 56, 64, 67, 75, 81, 83, 87, 88, 96, 104, 107, 110, 123, 130, 158, 159, 247, 247, 271, 272, 468, 469, 554, 554, 685, 685, 750, 750, 786, 786, 858, 859, 1009, 1012, 1055, 1055, 1069, 1070, 1205, 1206, 1207, 1207, 1349, 1351, 1420, 1422, 1450, 1452, 1549, 1553], "q = (1/2, 1/2, 0)": [38, 40, 44, 51, 56, 58, 65, 72, 82, 84, 87, 95, 96, 101, 107, 113, 122, 130, 156, 161, 246, 248, 271, 272, 468, 469, 554, 555, 684, 686, 750, 750, 786, 787, 857, 860, 1008, 1012, 1055, 1055, 1069, 1070, 1205, 1206, 1206, 1207, 1349, 1351, 1420, 1422, 1450, 1453, 1549, 1554]}, "dispersion_cm-1": {"(ζ, 0, 0)": {"ζ = 0": [0, 0, 0, 36, 50, 68, 70, 77, 77, 86, 87, 94, 97, 111, 118, 125, 131, 138, 152, 160, 240, 249, 270, 273, 468, 469, 554, 554, 682, 686, 750, 750, 786, 787, 855, 858, 1007, 1008, 1055, 1055, 1069, 1069, 1203, 1205, 1206, 1207, 1348, 1350, 1420, 1423, 1449, 1455, 1546, 1568], "ζ = 1/2*": [10, 26, 39, 40, 48, 57, 67, 73, 79, 80, 86, 95, 102, 112, 118, 119, 134, 136, 151, 163, 239, 249, 271, 273, 468, 468, 554, 555, 682, 685, 750, 750, 786, 787, 855, 857, 1007, 1008, 1055, 1055, 1069, 1069, 1203, 1205, 1206, 1207, 1348, 1349, 1420, 1421, 1449, 1455, 1550, 1568], "ζ = 1": [9, 33, 46, 50, 53, 59, 60, 71, 72, 84, 85, 95, 104, 105, 113, 118, 135, 136, 150, 166, 239, 249, 272, 274, 468, 468, 554, 555, 682, 685, 750, 750, 786, 787, 855, 857, 1007, 1008, 1055, 1055, 1069, 1069, 1203, 1205, 1206, 1207, 1348, 1348, 1420, 1420, 1450, 1455, 1553, 1567]}, "(0, ζ, 0)": {"ζ = 0": [0, 0, 0, 37, 49, 68, 68, 76, 80, 87, 90, 97, 102, 106, 111, 121, 132, 135, 147, 160, 242, 249, 270, 273, 468, 469, 554, 554, 682, 687, 750, 750, 786, 787, 854, 861, 1007, 1011, 1055, 1055, 1069, 1069, 1202, 1205, 1206, 1208, 1347, 1352, 1418, 1430, 1448, 1453, 1550, 1551], "ζ = 1/2*": [38, 40, 46, 50, 54, 62, 68, 74, 80, 84, 85, 88, 99, 101, 108, 114, 124, 128, 156, 161, 246, 248, 271, 272, 468, 469, 553, 555, 684, 686, 750, 750, 786, 787, 857, 860, 1009, 1012, 1055, 1055, 1069, 1070, 1205, 1206, 1206, 1207, 1349, 1351, 1420, 1422, 1451, 1452, 1551, 1552], "ζ = 1": [9, 33, 46, 50, 53, 59, 60, 71, 72, 84, 85, 95, 104, 105, 113, 118, 135, 136, 150, 166, 239, 249, 272, 274, 468, 468, 554, 555, 682, 685, 750, 750, 786, 787, 855, 857, 1007, 1008, 1055, 1055, 1069, 1069, 1203, 1205, 1206, 1207, 1348, 1348, 1420, 1420, 1450, 1455, 1553, 1567]}, "(0, 0, ζ)": {"ζ = 0": [0, 0, 0, 36, 49, 68, 71, 77, 86, 87, 94, 96, 97, 106, 113, 118, 131, 135, 148, 160, 240, 252, 270, 273, 469, 469, 554, 554, 685, 686, 750, 750, 786, 787, 857, 858, 1008, 1009, 1055, 1055, 1069, 1069, 1205, 1205, 1206, 1206, 1350, 1350, 1423, 1427, 1449, 1449, 1546, 1551], "ζ = 1/4*": [18, 21, 26, 37, 48, 63, 68, 72, 84, 86, 96, 96, 100, 106, 113, 116, 132, 134, 150, 159, 242, 250, 270, 273, 469, 469, 554, 554, 685, 685, 750, 750, 786, 787, 857, 858, 1008, 1009, 1055, 1055, 1069, 1069, 1205, 1205, 1206, 1206, 1350, 1350, 1423, 1426, 1449, 1449, 1547, 1551], "ζ = 1/2": [32, 32, 38, 38, 51, 51, 65, 65, 84, 84, 97, 97, 104, 104, 114, 114, 132, 132, 155, 155, 246, 246, 271, 271, 469, 469, 554, 554, 685, 685, 750, 750, 787, 787, 857, 857, 1009, 1009, 1055, 1055, 1069, 1069, 1205, 1205, 1206, 1206, 1350, 1350, 1425, 1425, 1449, 1449, 1549, 1549]}}, "density_of_states": {"bin_width_cm-1": 100, "percent_of_modes": [23, 14, 7, 0, 4, 4, 4, 7, 4, 0, 11, 0, 7, 4, 7, 4]}, "mean_frequency_cm-1": 623, "mean_frequency_by_element_cm-1": {"Rb": 71, "C": 926, "O": 472, "N": 732}, "debye_temperature_of_the_mean_frequency_K": 1194, "widest_gap_cm-1": 194, "branch_groups": [{"branches": 18, "range_cm-1": [0, 138], "kinetic_energy_percent": {"N": 40, "Rb": 33, "O": 23}}, {"branches": 2, "range_cm-1": [147, 166], "kinetic_energy_percent": {"O": 56, "N": 40}}, {"branches": 2, "range_cm-1": [239, 252], "kinetic_energy_percent": {"N": 46, "C": 36, "O": 17}}, {"branches": 2, "range_cm-1": [270, 274], "kinetic_energy_percent": {"O": 50, "N": 39, "C": 11}}, {"branches": 2, "range_cm-1": [468, 470], "kinetic_energy_percent": {"O": 53, "N": 45}}, {"branches": 2, "range_cm-1": [552, 555], "kinetic_energy_percent": {"O": 47, "N": 46}}, {"branches": 2, "range_cm-1": [682, 687], "kinetic_energy_percent": {"N": 79, "C": 15}}, {"branches": 2, "range_cm-1": [750, 750], "kinetic_energy_percent": {"N": 100}}, {"branches": 2, "range_cm-1": [786, 787], "kinetic_energy_percent": {"N": 56, "C": 36}}, {"branches": 2, "range_cm-1": [854, 861], "kinetic_energy_percent": {"O": 66, "N": 30}}, {"branches": 2, "range_cm-1": [1006, 1012], "kinetic_energy_percent": {"N": 98}}, {"branches": 2, "range_cm-1": [1055, 1055], "kinetic_energy_percent": {"N": 94}}, {"branches": 2, "range_cm-1": [1069, 1070], "kinetic_energy_percent": {"N": 87}}, {"branches": 4, "range_cm-1": [1202, 1208], "kinetic_energy_percent": {"N": 97}}, {"branches": 2, "range_cm-1": [1347, 1352], "kinetic_energy_percent": {"N": 36, "O": 33, "C": 31}}, {"branches": 2, "range_cm-1": [1418, 1430], "kinetic_energy_percent": {"N": 46, "C": 44}}, {"branches": 2, "range_cm-1": [1448, 1455], "kinetic_energy_percent": {"C": 60, "N": 35}}, {"branches": 2, "range_cm-1": [1546, 1569], "kinetic_energy_percent": {"N": 67, "O": 29}}], "zero_point_energy_meV_per_atom": 115.8, "vibrational_free_energy_meV_per_atom": {"50 K": 115, "100 K": 111, "200 K": 98, "298 K": 79, "600 K": -7, "1000 K": -167}, "vibrational_entropy_J_per_K_mol_atoms": {"50 K": 4.1, "100 K": 9.2, "200 K": 16.1, "298 K": 21.2, "600 K": 32.9, "1000 K": 43.7}, "isochoric_heat_capacity_J_per_K_mol_atoms": {"50 K": 5.7, "100 K": 8.7, "200 K": 11.5, "298 K": 14.0, "600 K": 19.6, "1000 K": 22.5}, "isochoric_specific_heat_at_298_K_J_per_g_K": 0.631, "mean_on_site_force_constant_N_per_m": {"Rb": 30, "C": 803, "O": 411, "N": 640}, "rms_displacement_along_one_axis_at_298_K_Å": null, "rms_displacement_along_one_axis_at_0_K_Å": null, "rms_displacement_by_axis_at_298_K_Å": null}, "ground_state": {"method": "r²SCAN", "program": "dft", "energy_above_hull_meV_per_atom": 626, "magnetic_order": "none"}, "notes_on_the_results": {"notes": ["No mode is imaginary at the wavevectors that were calculated. Between them the interpolation dips to 14i cm⁻¹ in a few modes, which is probably its own error. Calculated directly at q = (1/8, 1/8, 0), where it gave 13i, the lowest mode is 14 cm⁻¹.", "The mode of 9 cm⁻¹ at the zone-boundary point q = (1, 0, 0) is within the calculation's noise of zero, and so might be imaginary.", "The zone's boundary is listed only where a wave doubles the cell. The softest mode there has 47% of its kinetic energy on N, 35% on O and 16% on Rb. O moves furthest.", "The displacements are unsettled and may be far off, and the sums at 50 to 200 K are less sure than the rest, since they rest on the longest waves, which the interpolation makes too soft.", "The dispersion's lines are in the reciprocal axes of the conventional cell, and run from Γ up to the wave that doubles the primitive cell. A point with * is interpolated, which is least sure for the lowest branches, and can make a real mode imaginary. At ζ = 0 the longitudinal modes have their shift for that direction. Here the interpolation may well make the lowest modes too soft."]}, "run_times": {"this_property": ["r²SCAN single point, 298 runs: from 6 s (18 atoms, 64 k-points) to 2.9 min (144 atoms, 12 k-points) on 16 vCPUs, summing to 1.9 h.", "r²SCAN single point (18 atoms, 96 k-points): 37 s on 4 vCPUs (AMD EPYC).", "r²SCAN DFPT permittivity and Born charges with their ground state (18 atoms, 30 k-points, further k-points of its own for the field's response): 12 s on 4 vCPUs (AMD EPYC 9R45).", "phonopy, phonon spectrum and thermal properties from given force constants (18 atoms): 8 s on 4 vCPUs (AMD EPYC).", "phonopy, phonon density of states from given force constants (18 atoms): 4 s on 4 vCPUs (AMD EPYC).", "phonopy, phonon dispersion from given force constants (18 atoms): 2 s on 4 vCPUs (AMD EPYC).", "Together these used 30 vCPU-hours."]}}